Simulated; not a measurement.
{"formula": "SrLaZn4", "space_group": "Pmmm", "property": "relaxed structure and formation energy", "method": {"name": "r²SCAN", "program": "dft", "known_error": "On alloys and other crystals with few anions or none in our tests, it missed measured formation enthalpies by 0.05 eV per atom and volumes by 1.5% on average. Its competing phases and elements may have used any of our builds. Put on one zero, their energies agreed within 0.13 meV per atom in nine of ten, but about one magnetic run in fifty ended in another state."}, "notes": ["A learned potential took the relaxation's first steps, and DFT finished it. No distortion of lower symmetry was looked for, except any that an order of spins or orbitals brings, so the crystal may be unstable against one.", "The hull is built from a list of measured and predicted phases of these elements, in the same method. Most of those were relaxed by a learned potential and then loosely by DFT, which in a few left the potential's cell as it was.", "The states at the Fermi level are averaged over about 0.1 eV.", "A label such as Zn1 counts that element's sites, in the structure's order.", "The formation energy is relative to fcc Sr (ferromagnetic in r²SCAN, unlike the real metal; the moments lower that metal by about 8 meV per Sr atom), double hcp La and hcp Zn."], "caution": "Some of these results are doubtful; see the notes after them.", "structure": {"cell": {"a": 4.071, "b": 4.515, "c": 7.827}, "sites": [["Sr", "1a", 0, 0, 0], ["La", "1g", 0, 0.5, 0.5], ["Zn", "2s", 0.5, 0, 0.3357], ["Zn", "2t", 0.5, 0.5, 0.1701]], "relaxed_in": "r²SCAN", "before_relaxation": {"source": "a calculated one from the Alexandria database", "space_group": "Pmmm", "cell": {"a": 3.908, "b": 4.607, "c": 8.041}, "sites": [["Sr", "1a", 0, 0, 0], ["La", "1g", 0, 0.5, 0.5], ["Zn", "2s", 0.5, 0, 0.336], ["Zn", "2t", 0.5, 0.5, 0.17]]}}, "values": {"formation_energy_eV_per_atom": -0.3, "energy_above_hull_meV_per_atom": 23, "cohesive_energy_eV_per_atom": 2.24, "band_gap_eV": 0.0, "states_at_fermi_level_per_eV_per_atom": 0.89, "unenhanced_sommerfeld_coefficient_mJ_per_K2_per_mol_of_atoms": 2.09, "density_g_per_cm3": 5.63, "volume_Å3_per_atom": 23.97, "magnetic_order": "none", "dimensions_of_bonding": 3, "is_polar": false, "nearest_neighbours_Å": {"Zn–Zn": 2.57, "La–Zn": 3.29, "Sr–Zn": 3.32}, "neighbours": {"Sr": "12 Zn at 3.32 Å", "La": "12 Zn (4 at 3.29 and 8 at 3.30 Å)", "Zn1": "3 Zn (1 at 2.57 and 2 at 2.60 Å), 4 La at 3.30 Å and 2 Sr at 3.32 Å", "Zn2": "3 Zn (2 at 2.60 and 1 at 2.66 Å), 2 La at 3.29 Å and 4 Sr at 3.32 Å"}, "lowest_mixture_of_other_formulas": [{"formula": "LaZn2", "space_group": "Imma", "share_of_atoms": 0.5, "formation_energy_eV_per_atom": -0.4, "structure_is_from": "the Materials Project"}, {"formula": "SrZn2", "space_group": "Imma", "share_of_atoms": 0.5, "formation_energy_eV_per_atom": -0.246, "structure_is_from": "the Materials Project"}], "energy_above_that_mixture_meV_per_atom": 23}, "notes_on_the_results": {"notes": ["Another structure of this formula, one built by analogy with a form of SrErZn₄, in space group P6/mmm, lies 22 meV per atom below the crystal. That structure has a formation energy of −0.323 eV per atom and 24.2 Å³ per atom, and is listed with 6 atoms in its primitive cell. On its own mesh of k-points, that structure's gap is zero in r²SCAN.", "No lower state came from starting with parallel or opposed spins."]}, "run_times": {"relaxation_and_ground_state": ["The learned potential PET-MAD, first guess at the structure, which DFT may not use (6 atoms): 11 s on 4 vCPUs (Intel Xeon).", "r²SCAN single point, 11 runs: from 8 s (6 atoms, 252 k-points, light settings) to 31 s (6 atoms, 630 k-points) on 4 vCPUs (AMD EPYC), summing to 3.1 min.", "r²SCAN single point (12 atoms, 140 k-points, spin-polarised, light settings): 11 s on 16 vCPUs (AMD EPYC).", "r²SCAN relaxation (6 atoms, 280 k-points, 5 steps): 19 s on 4 vCPUs (AMD EPYC).", "r²SCAN relaxation (6 atoms, 630 k-points, 4 steps): 13 s on 16 vCPUs (AMD EPYC).", "r²SCAN single point with band energies (6 atoms, 320 k-points, bands at 282 k-points): 9 s on 16 vCPUs (AMD EPYC).", "Together these used 23 vCPU-minutes."]}}